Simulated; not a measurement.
{"formula": "RbK(OH)Cl", "space_group": "P2_1/m", "property": "refractive index and optical absorption", "method": {"name": "r²SCAN by independent particles, moved to HSE06's gap, without excitons, local fields, phonons or spin–orbit coupling", "program": "dft", "known_error": "In our tests on 54 crystals with direct gaps over 1.2 eV, it missed the refractive index measured below the gap by 3% on average, while Abbe numbers were about a quarter too high, and absorption near the edge was often only half the measured."}, "notes": ["The remaining notes are on the crystal's structure and ground state.", "The gap in r²SCAN is typically 20 to 30% too narrow, by our tests."], "values": {"refractive_index_at_long_wavelengths": 1.53, "electronic_permittivity": 2.35, "refractive_index_at_589_nm": 1.55, "birefringence_at_long_wavelengths": 0.006, "birefringence_at_589_nm": 0.005, "abbe_number": 53, "onset_of_direct_absorption_at_1_per_μm_eV": 5.56, "onset_above_band_gap_eV": 0.15, "onset_of_direct_absorption_at_10_per_μm_eV": 7.15, "direct_absorption_at_589_nm_per_μm": 0, "efficiency_of_an_ideal_solar_cell_0.5_μm_thick_by_direct_absorption_percent": 0.0}, "structure": {"cell": {"a": 6.412, "b": 4.323, "c": 8.399, "beta": 106.09}, "sites": [["Rb", "2e", 0.2298, 0.25, 0.4534], ["K", "2e", 0.2106, 0.25, 0.8863], ["O", "2e", 0.7979, 0.25, 0.3234], ["H", "2e", 0.6432, 0.25, 0.2735], ["Cl", "2e", 0.6892, 0.25, 0.8242]], "relaxed_in": "r²SCAN", "starting_structure": "a calculated one from the Open Quantum Materials Database"}, "ground_state": {"method": "r²SCAN", "program": "dft", "energy_above_hull_meV_per_atom": 19, "magnetic_order": "none"}, "notes_on_the_results": {"notes": ["Every transition is moved up by 0.98 eV, which makes the least direct gap 5.43 eV, as in HSE06. That is also its band gap, to within 0.02 eV.", "The transition across r²SCAN's least direct gap, at Γ, is weak: its Kane energy 2|p|²/m is 0.88 eV, as a mean over polarisations. The first transition at that point whose mean Kane energy is 1 eV or more lies 0.15 eV higher.", "Some polarisation reaches 1 per μm at 5.45 eV, and at 6.82 eV all of them do, a spread of 1.37 eV. The first polarisation lies along b and the last nearly perpendicular to the bc plane, 90° apart.", "Up to 12 eV, the mean ε₂, smoothed by 0.1 eV, has a peak of 2.6 at 9.3 eV.", "The onsets share the error of HSE06's gap. In our tests on crystals other than halides to which it gave 4 to 6 eV, HSE06 missed 14 measured band gaps by 0.4 eV on average, nearly always too narrow, and 28 edges of absorption by as much, either way."]}, "run_times": {"this_property": ["HSE06 single point with band energies (10 atoms, 30 k-points, bands at 7 k-points): 25 s on 16 vCPUs (Intel Xeon).", "r²SCAN single point with independent-particle optics (10 atoms, 80 k-points, 75 bands, k·p interpolation between the k-points): 28 s on 4 vCPUs (Intel Xeon).", "r²SCAN single point with independent-particle optics (10 atoms, 80 k-points, 1 k-point for the optics, 22 empty bands): 12 s on 4 vCPUs (Intel Xeon).", "Together these used 9.3 vCPU-minutes."]}}